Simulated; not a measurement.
{"formula": "AuCl3", "space_group": "P2_1/c", "property": "Mössbauer parameters", "of": {"nucleus": "197Au"}, "method": {"name": "r²SCAN+rVV10", "program": "dft", "known_error": "Those of linear gold(I) were 11 to 38% too small, and those of square-planar gold(III) up to 1.9 mm/s off, most of all where the measured one is near zero."}, "notes": ["Spin–orbit coupling is left out, which can move the gradients at and beside Au. In our tests it moved some heavy elements' by next to nothing, and Bi's in Bi₂Se₃ by over half.", "Where the asymmetry is near 1, the signs and Vzz's axis say little."], "caution": "The crystal's structure or ground state is in some doubt; see the notes after the results.", "structure": {"cell": {"a": 6.447, "b": 10.945, "c": 6.273, "beta": 112.12}, "sites": [["Au", "4e", 0.0301, 0.0881, 0.239], ["Cl", "4e", 0.2112, 0.661, 0.1058], ["Cl", "4e", 0.2645, 0.0042, 0.0661], ["Cl", "4e", 0.3222, 0.1709, 0.53]], "relaxed_in": "r²SCAN+rVV10", "starting_structure": "a measured one from the Crystallography Open Database"}, "values": {"sites": {"Au": {"isomer_shift_mm_per_s": null, "quadrupole_splitting_mm_per_s": -0.77, "Vzz_1e21_V_per_m2": -6.4, "asymmetry": 0.9, "Vzz_axis": "at 89° to its shortest bond (to Cl)"}}}, "ground_state": {"method": "r²SCAN+rVV10", "program": "dft", "energy_above_hull_meV_per_atom": 0, "magnetic_order": "none"}, "notes_on_the_results": {"notes": ["The parameters are for atoms at rest. Velocities are for the γ ray of 77.3 keV. The splitting has the sign of eQVzz, for the ground level's tabulated quadrupole moment Q of +547 mb (Stone, IAEA, INDC(NDS)-0833, 2021).", "At Au the isomer shift comes out as +0.42 mm/s.", "By Löwdin's projections in the DFT code, Au's d orbitals hold 9.24 electrons, and dxy + dx²−y² − (dxz + dyz)/2 − dz² is −0.60, with z along the axis of Vzz. These counts move charge from anions to cations, so they compare only between sites with like neighbours, and to about 0.03 electron. A positive imbalance makes Vzz more positive, but uneven p orbitals, which aren't counted, often outweigh it.", "The isomer shift is against a source in Pt, from the density at the nucleus by a straight line that is fitted to the measured shifts of 12 sites. It misses those by nearly a fifth of their range, so the shift isn't given as a value.", "The remaining notes are on the crystal's structure and ground state.", "In our tests on crystals of molecules, so narrow a gap in r²SCAN+rVV10 was typically 25 to 40% narrower than HSE06's."]}, "run_times": {"this_property": ["r²SCAN+rVV10 single point with electric field gradients (16 atoms, 96 k-points): 48 s on 4 vCPUs (Intel Xeon).", "r²SCAN+rVV10 single point (16 atoms, 96 k-points): 17 s on 16 vCPUs (AMD EPYC).", "Together these used 7.7 vCPU-minutes."]}}